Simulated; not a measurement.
{"formula": "BaTeO3", "space_group": "P2_1/c", "property": "relaxed structure and formation energy", "method": {"name": "r²SCAN+rVV10", "program": "dft", "known_error": "On layered crystals in our tests, it missed measured formation enthalpies by 0.08 eV per atom and volumes by 1.9% on average. Its competing phases and elements may have used any of our builds. Put on one zero, their energies agreed within 0.13 meV per atom in nine of ten, but about one magnetic run in fifty ended in another state."}, "notes": ["A learned potential took the relaxation's first steps, and DFT finished it. No distortion of lower symmetry was looked for, except any that an order of spins or orbitals brings, so the crystal may be unstable against one.", "The values with spin–orbit coupling rest on a further run, with no atom moved. All the others leave it out.", "The hull is built from a list of measured and predicted phases of these elements, in the same method. Most of those were relaxed by a learned potential and then loosely by DFT, which in a few left the potential's cell as it was.", "A label such as O1 counts that element's sites, in the structure's order.", "The formation energy is relative to bcc Ba, trigonal Te and O₂ molecules.", "The gap in r²SCAN+rVV10 is typically 20 to 30% too narrow, by our tests."], "caution": "Some of these results are doubtful; see the notes after them.", "structure": {"cell": {"a": 6.072, "b": 6.828, "c": 8.601, "beta": 93.73}, "sites": [["Ba", "4e", 0.1256, 0.2259, 0.1709], ["Te", "4e", 0.3698, 0.7081, 0.0793], ["O", "4e", 0.1054, 0.6513, 0.595], ["O", "4e", 0.3577, -0.074, 0.7693], ["O", "4e", 0.2469, 0.5096, 0.9485]], "relaxed_in": "r²SCAN+rVV10", "before_relaxation": {"source": "a calculated one from the Alexandria database", "space_group": "P2_1/c", "cell": {"a": 6.86, "b": 7.329, "c": 9.383, "beta": 100.22}, "sites": [["Ba", "4e", 0.075, 0.1636, 0.1994], ["Te", "4e", 0.3349, 0.6629, 0.0959], ["O", "4e", 0.114, 0.6743, 0.5829], ["O", "4e", 0.2463, 0.01, 0.7194], ["O", "4e", 0.2645, 0.5556, 0.9119]]}}, "values": {"formation_energy_eV_per_atom": -2.119, "energy_above_hull_meV_per_atom": 34, "cohesive_energy_eV_per_atom": 4.77, "band_gap_eV": 4.22, "gap_is_direct": false, "least_direct_gap_eV": 4.23, "density_g_per_cm3": 5.84, "volume_Å3_per_atom": 17.79, "magnetic_order": "none", "formation_energy_with_spin_orbit_eV_per_atom": -2.109, "band_gap_with_spin_orbit_eV": 4.2, "least_direct_gap_with_spin_orbit_eV": 4.2, "dimensions_of_bonding": 3, "is_polar": false, "nearest_neighbours_Å": {"Te–O": 1.88, "Ba–O": 2.65}, "neighbours": {"Ba": "9 O at 2.65 to 3.31 Å and 4 Te at 3.61 to 3.81 Å [2 more Te at 3.88 to 3.93 Å]", "Te": "3 O at 1.88 Å and 4 Ba at 3.61 to 3.81 Å", "O1": "1 Te at 1.88 Å and 3 Ba (1 at 2.65 and 2 at 2.66 Å)", "O2": "1 Te at 1.88 Å and 3 Ba (1 at 2.86, 1 at 3.19 and 1 at 3.31 Å)", "O3": "1 Te at 1.88 Å and 3 Ba (1 at 2.85, 1 at 2.93 and 1 at 3.02 Å)"}, "lowest_mixture_of_other_formulas": [{"formula": "Ba3Te4O11", "space_group": "P-1", "share_of_atoms": 0.72, "formation_energy_eV_per_atom": -2.003, "structure_is_from": "the Materials Project"}, {"formula": "Ba3TeO6", "space_group": "P-1", "share_of_atoms": 0.267, "formation_energy_eV_per_atom": -2.578, "structure_is_by_analogy": true}, {"formula": "Te", "share_of_atoms": 0.013}], "energy_above_that_mixture_meV_per_atom": 11}, "measured": ["Measured: band gap 4.2 eV (powder, diffuse reflectance).", "Measured: smallest direct gap 4.3 eV (powder, diffuse reflectance).", "Measured on BaTeO3 (P21/m): volume 18.76 Å³/atom (diffraction)."], "notes_on_the_results": {"notes": ["The crystal's relaxation moved far from the starting structure.", "Through its 9 O, Ba shares faces with 2 Ba, edges with 4 Ba and 3 Te, and corners with 4 Ba and 3 Te. Through its 3 O, Te shares edges with 3 Ba, and corners with 3 Ba.", "The crystal's strongest bonds, judged by their lengths, formed layers before its relaxation, and now form a three-dimensional network. A bond that joins them, Ba–O, has shortened from 4.76 to 3.31 Å.", "The crystal lies 34 meV per atom above another structure of this formula, a measured one (COD 1524714) in space group P2_1/m. That structure has a formation energy of −2.152 eV per atom and 18.3 Å³ per atom, and is listed with 10 atoms in its primitive cell. On its own mesh of k-points, that structure's gap is 3.1 eV in r²SCAN+rVV10.", "No moments survive from a start with parallel spins.", "The band gap is indirect, from Γ to a point near k = (0.01, 0.08, 0.2). At their nearest, the two edges' k-points lie 0.16 Å⁻¹ apart. The least direct gap lies at a point near k = (0.02, 0, −0.11). Here k is in the reciprocal axes of the conventional cell."]}, "run_times": {"relaxation_and_ground_state": ["The learned potential PET-MAD, first guess at the structure, which DFT may not use (20 atoms): 14 s on 4 vCPUs (Intel Xeon).", "r²SCAN+rVV10 single point, 2 runs (20 atoms): 11 s (24 k-points, spin-polarised) and 12 s (120 k-points) on 16 vCPUs (AMD EPYC).", "r²SCAN+rVV10 single point (20 atoms, 24 k-points): 13 s on 4 vCPUs (AMD EPYC).", "r²SCAN+rVV10 relaxation, 2 runs (20 atoms): 9 s (36 k-points, 2 steps) and 20 s (24 k-points, 12 steps) on 16 vCPUs (AMD EPYC).", "r²SCAN+rVV10 single point with band energies, 3 runs (20 atoms, 36 k-points): from 7 s (bands at 26 k-points) to 14 s (bands at 74 k-points) on 16 vCPUs (AMD EPYC), summing to 30 s.", "r²SCAN+rVV10+SOC single point with band energies (20 atoms, 24 k-points, bands at 16 k-points): 21 s on 16 vCPUs (AMD EPYC).", "Together these used 29 vCPU-minutes."]}}